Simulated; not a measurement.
{"formula": "Ca2V2O7", "space_group": "C2/m", "property": "relaxed structure and formation energy", "method": {"name": "r²SCAN", "program": "dft", "known_error": "On oxides and halides in our tests, it missed measured formation enthalpies by 0.07 eV per atom and volumes by 1% on average. Its competing phases and elements may have used any of our builds. Put on one zero, their energies agreed within 0.13 meV per atom in nine of ten, but about one magnetic run in fifty ended in another state."}, "notes": ["A learned potential took the relaxation's first steps, and DFT finished it. No distortion of lower symmetry was looked for, except any that an order of spins or orbitals brings, so the crystal may be unstable against one.", "The hull is built from a list of measured and predicted phases of these elements, in the same method. Most of those were relaxed by a learned potential and then loosely by DFT, which in a few left the potential's cell as it was.", "In our tests the cohesive energies of 22 transition metals missed by 0.4 eV per atom on average, and a compound carries its elements' errors in proportion.", "A label such as O1 counts that element's sites, in the structure's order.", "The formation energy is relative to fcc Ca, bcc V and O₂ molecules.", "In our tests on thirteen oxides of pentavalent V, the gap in r²SCAN was from 13% narrower than the measured one to 30% wider, and more often wider."], "structure": {"cell": {"a": 7.221, "b": 9.262, "c": 4.951, "beta": 102.31}, "sites": [["Ca", "4g", 0, 0.3054, 0], ["V", "4i", 0.225, 0, 0.4105], ["O", "2c", 0, 0, 0.5], ["O", "4i", 0.3864, 0, 0.7123], ["O", "8j", 0.2408, 0.1503, 0.2227]], "relaxed_in": "r²SCAN", "before_relaxation": {"source": "a calculated one from the Alexandria database", "space_group": "C2/m", "cell": {"a": 7.286, "b": 9.43, "c": 5.044, "beta": 102.54}, "sites": [["Ca", "4g", 0, 0.3071, 0], ["V", "4i", 0.2251, 0, 0.4073], ["O", "2c", 0, 0, 0.5], ["O", "4i", 0.3891, 0, 0.7113], ["O", "8j", 0.2387, 0.1508, 0.2186]]}}, "values": {"formation_energy_eV_per_atom": -3.016, "energy_above_hull_meV_per_atom": 0, "cohesive_energy_eV_per_atom": 6.05, "band_gap_eV": 3.61, "gap_is_direct": false, "least_direct_gap_eV": 3.72, "density_g_per_cm3": 3.02, "volume_Å3_per_atom": 14.71, "magnetic_order": "none", "dimensions_of_bonding": 3, "is_polar": false, "nearest_neighbours_Å": {"V–O": 1.69, "Ca–O": 2.34}, "neighbours": {"Ca": "6 O (4 at 2.34 and 2 at 2.40 Å)", "V": "4 O (3 at 1.69 and 1 at 1.77 Å) [VO₄ tetrahedron]", "O1": "2 V at 1.77 Å (180° apart)", "O2": "1 V at 1.69 Å and 2 Ca at 2.34 Å", "O3": "1 V at 1.69 Å and 2 Ca at 2.34 and 2.40 Å"}, "shortest_distances_of_other_pairs_Å": {"V–V": 3.55, "Ca–Ca": 3.61, "Ca–V": 3.61}, "lowest_mixture_of_other_formulas": [{"formula": "Ca3V2O8", "space_group": "R-3m", "share_of_atoms": 0.591, "formation_energy_eV_per_atom": -3.075, "structure_is_from": "the Materials Project"}, {"formula": "CaV2O6", "space_group": "C2/m", "share_of_atoms": 0.409, "formation_energy_eV_per_atom": -2.817, "structure_is_from": "the Materials Project"}], "energy_above_that_mixture_meV_per_atom": -47}, "measured": ["Measured on Ca2V2O7 (P-1): band gap 2.67 eV (powder, UV-visible absorption edge).", "Measured on Ca2V2O7 (P-1): formation enthalpy -3083 kJ/mol (298 K, Kubaschewski's thermochemical tables).", "Measured on Ca2V2O7 (P-1): formation enthalpy -3088.6 kJ/mol (298 K)."], "notes_on_the_results": {"notes": ["Through its 6 O, Ca shares edges with 3 Ca, and corners with 6 V. Through its 4 O, V shares corners with 6 Ca and 1 V (V–O–V 180°).", "Another structure of this formula, one from the Materials Project in space group P-1, lies 1 meV per atom above the crystal, which counts as a tie, and its volume is about 11% smaller.", "No moments survive from a start with parallel spins.", "The band gap is indirect, from Γ to the zone-boundary point k = (0.5, 0.5, 0). The least direct gap lies at Γ. Here k is in the reciprocal axes of the conventional cell."]}, "run_times": {"relaxation_and_ground_state": ["The learned potential PET-OMat, first guess at the structure, which DFT may not use (11 atoms): 9 s on 4 vCPUs (Intel Xeon).", "r²SCAN single point, 2 runs (11 atoms): 7 s (60 k-points, spin-polarised) and 10 s (256 k-points) on 4 vCPUs (AMD EPYC).", "r²SCAN relaxation (11 atoms, 60 k-points, 6 steps): 9 s on 4 vCPUs (AMD EPYC).", "r²SCAN single point with band energies (11 atoms, 60 k-points, bands at 128 k-points): 7 s on 16 vCPUs (AMD EPYC).", "r²SCAN single point with band energies, 2 runs (11 atoms, 60 k-points): 7 s (bands at 42 k-points) and 7 s (bands at 10 k-points) on 4 vCPUs (AMD EPYC).", "Together these used 5.1 vCPU-minutes."]}}